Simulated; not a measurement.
{"formula": "YMgCu2Ge2", "space_group": "P-3m1", "property": "optical response and colour of a metal", "method": {"name": "r²SCAN", "program": "dft", "known_error": "In our tests on 21 metals, its reflectance near 633 nm missed the measured one by 4 percentage points in the median, but by 19 to 28 in copper, TiN and AuAl₂, and in an earlier test by 38 in VN."}, "notes": ["The spectrum is that of independent particles, without local fields or spin–orbit coupling. The free electrons' damping isn't calculated, but taken as 0.1 eV. The transitions between bands are smeared by 0.1 eV, and their lifetimes, which would smooth peaks and dips, are left out.", "A reflectance is a flat surface's at normal incidence, and the colour is that of its mirror reflection in daylight. They and ε are means over polarisations. The film is free-standing and has that mean ε, and the sunlight is AM1.5G. The sphere is far smaller than the wavelength, and a value for a range is a mean over photon energy. The dip is the lowest clear local minimum from 390 to 750 nm, and its place is only rough.", "r²SCAN puts the filled d bands of Cu too high, so any transitions from them begin too low, in a true metal by some tenths of an eV.", "The lowest plasmon is taken as the first energy at which ε₁ rises through zero with an ε₂ under 2, or under 5 if that zero is sharp. The strongest peak of energy loss can lie far higher. Over 8 eV ε₁ often grazes zero, so the plasmon can be many eV wide, and another zero could have counted. Its energy hasn't been tested against measurement."], "values": {"unscreened_plasma_energy_of_free_electrons_eV": 5.0, "least_unscreened_plasma_energy_over_polarisations_eV": 4.68, "polarisation_of_plasmon_and_onset": "along c", "lowest_plasmon_eV": 15.1, "interband_onset_eV": null, "reflectance_percent": {"450 nm": 44, "550 nm": 43, "633 nm": 46, "650 nm": 45}, "permittivity_at_633_nm": {"ε1": 3.9, "ε2": 15}, "dip_in_reflectance": {"wavelength_nm": 520, "reflectance_percent": 42}, "interband_ε2": {"0.5 eV": 32, "0.75 eV": 17, "1 eV": 11, "1.25 eV": 10, "1.5 eV": 13, "2 eV": 15, "3 eV": 15, "5 eV": 9.4}, "colour_CIELAB": {"L*": 72, "a*": 3, "b*": 0, "C*": 3}, "sunlight_absorbed_by_an_opaque_piece_percent": 48, "daylight_through_a_10_nm_film_percent": 32, "width_of_hyperbolic_range_eV": 0.0, "absorption_of_a_small_sphere_in_water_um2_per_um3": {"400 to 700 nm": 14, "700 to 1350 nm": 8.9}, "mean_interband_ε2_from_800_to_2500_nm": 15}, "structure": {"cell": {"a": 4.169, "c": 6.83}, "sites": [["Y", "1a", 0, 0, 0], ["Mg", "1b", 0, 0, 0.5], ["Cu", "2d", "1/3", "2/3", 0.3104], ["Ge", "2d", "1/3", "2/3", 0.7394]], "relaxed_in": "r²SCAN", "starting_structure": "a calculated one from the Alexandria database"}, "ground_state": {"method": "r²SCAN", "program": "dft", "energy_above_hull_meV_per_atom": 21, "magnetic_order": "none"}, "notes_on_the_results": {"notes": ["The free electrons' plasma energy is 5.00 eV (4.7 across c and 5.6 along c). The plasmon is given for light polarised along c, where the crystal conducts best. That polarisation's ε₁ first rises through zero at 1.40 eV, but with an ε₂ of 12 that is too damped to count as a plasmon. The lowest zero that is sharp, or has little loss, is the plasmon at 15.10 eV.", "Up to 8 eV, the mean ε₂ of the transitions between bands has a local peak of 15 at 3.2 eV. For light polarised along c, the ε₂ of the transitions between bands is already over 1 at 0.3 eV, the lowest energy that is looked at, so no onset is given. A clear window, in which it stays under 1 just above the plasmon, is looked for only where the plasmon lies under 5 eV.", "At 633 nm, by axis, ε is 6.0 + 14i across c and −0.15 + 16i along c. Depending on the polarisation, it reflects 43% across c and 51% along c, a contrast of 8 points.", "Between 0.5 and 5 eV, a small sphere of it in water absorbs with its most prominent peak at 1.28 eV, where its cross-section for each volume is 11 μm² per μm³ and ε is −4.6 + 12i for the polarisation that absorbs most. By 5 eV that cross-section has risen further, to 56. The sphere's plasmon needs ε₁ near −3.5 and a small ε₂.", "From 3.28 eV to 3.76 eV, ε₁ is negative for one polarisation and positive for another, and that is the widest of several such stretches. But to count as hyperbolic it has to be larger in size than ε₂ in both, and no such range is 0.05 eV wide. Within that stretch it comes nearest at 3.48 eV, where ε is 2.0 + 16i across c and −1.5 + 12i along c."]}, "run_times": {"this_property": ["r²SCAN single point with independent-particle optics (6 atoms, 756 k-points, 80 bands, k·p interpolation between the k-points): 50 s on 4 vCPUs (AMD EPYC)."]}}